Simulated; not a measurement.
{"formula": "CsKBeH4", "space_group": "Cmcm", "property": "refractive index and optical absorption", "method": {"name": "r²SCAN by independent particles, moved to HSE06's gap, without excitons, local fields, phonons or spin–orbit coupling", "program": "dft", "known_error": "In our tests on 54 crystals with direct gaps over 1.2 eV, it missed the refractive index measured below the gap by 3% on average, while Abbe numbers were about a quarter too high, and absorption near the edge was often only half the measured."}, "notes": ["Coordinates of k are in the reciprocal axes of the conventional cell.", "The remaining notes are on the crystal's structure and ground state.", "The gap in r²SCAN is typically 20 to 30% too narrow, by our tests."], "structure": {"cell": {"a": 5.147, "b": 9.798, "c": 10.325}, "sites": [["Cs", "4a", 0, 0, 0], ["K", "4c", 0, 0.2885, 0.25], ["Be", "4c", 0, 0.6219, 0.25], ["H", "8f", 0, 0.2915, 0.6329], ["H", "8g", 0.2282, 0.5383, 0.25]], "relaxed_in": "r²SCAN", "starting_structure": "a calculated one from the Alexandria database"}, "values": {"refractive_index_at_long_wavelengths": 1.62, "electronic_permittivity": 2.62, "refractive_index_at_589_nm": 1.65, "refractive_index_at_589_nm_by_polarisation": {"along a": 1.64, "along b": 1.64, "along c": 1.67}, "birefringence_at_long_wavelengths": 0.025, "birefringence_at_589_nm": 0.03, "abbe_number": 29, "onset_of_direct_absorption_at_1_per_μm_eV": 5.04, "onset_above_band_gap_eV": 0.09, "onset_of_direct_absorption_at_10_per_μm_eV": 5.44, "direct_absorption_at_589_nm_per_μm": 0, "efficiency_of_an_ideal_solar_cell_0.5_μm_thick_by_direct_absorption_percent": 0.0}, "ground_state": {"method": "r²SCAN", "program": "dft", "energy_above_hull_meV_per_atom": 46, "magnetic_order": "none"}, "notes_on_the_results": {"notes": ["Every transition is moved up by 0.67 eV, which makes the least direct gap 4.95 eV, as in HSE06. That is also its band gap.", "The transition across r²SCAN's least direct gap, at the zone-boundary point k = (0, 1, 0), is weak: its Kane energy 2|p|²/m is 0.88 eV, as a mean over polarisations (2.6 along a, 0.00 along b and 0.00 along c). The first transition at that point whose mean Kane energy is 1 eV or more lies 1.02 eV higher.", "Some polarisation reaches 1 per μm at 4.96 eV, and at 5.32 eV all of them do, a spread of 0.36 eV. By axis, it is first reached at 4.96 eV along a, 5.32 eV along b and 5.13 eV along c.", "Up to 12 eV, the mean ε₂, smoothed by 0.1 eV, has peaks of 3.3 at 7.4 eV and 2.8 at 8.7 eV.", "The onsets share the error of HSE06's gap. In our tests on crystals other than halides to which it gave 4 to 6 eV, HSE06 missed 14 measured band gaps by 0.4 eV on average, nearly always too narrow, and 28 edges of absorption by as much, either way."]}, "run_times": {"this_property": ["HSE06 single point with band energies (14 atoms, 24 k-points, bands at 5 k-points): 8 s on 16 vCPUs (Intel Xeon).", "r²SCAN single point with independent-particle optics (14 atoms, 81 k-points, 76 bands, k·p interpolation between the k-points): 96 s on 4 vCPUs (Intel Xeon).", "r²SCAN single point with independent-particle optics (14 atoms, 81 k-points, 1 k-point for the optics, 28 empty bands): 23 s on 4 vCPUs (Intel Xeon).", "Together these used 10 vCPU-minutes."]}}